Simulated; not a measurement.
{"formula": "CaPO3F·2H2O", "space_group": "P-1", "property": "Bader charges", "method": {"name": "r²SCAN+rVV10, with Bader's analysis of the density", "program": "our DFT code", "known_error": "In our tests on over 100 crystals, our DFT code's and VASP's mean charges of an element differed by 0.01 e in the median, and by about 0.3 e at most, in perchlorates, where our DFT code's match a calculation with all the electrons."}, "notes": ["Sites are numbered by element in the order of the structure's list, and are given only where an element's atoms differ by 0.05 e or more.", "A Bader charge is not an oxidation state: in a salt it's usually smaller, and in an alloy it also counts how the atoms share the space.", "Our own script averages the atoms' charges, and gives any maximum of the density on a bond between two like atoms of a non-metal or metalloid to those atoms.", "The remaining notes are on the crystal's structure and ground state.", "The gap in r²SCAN+rVV10 is typically 20 to 30% too narrow, by our tests."], "structure": {"cell": {"a": 5.702, "b": 5.96, "c": 8.252, "alpha": 109.26, "beta": 92.33, "gamma": 113.85}, "sites": [["Ca", "2i", 0.0251, 0.3282, 0.1493], ["H", "2i", 0.1129, 0.8656, 0.3668], ["H", "2i", 0.1937, 0.7764, 0.5101], ["H", "2i", 0.2255, 0.2943, 0.4785], ["H", "2i", 0.394, 0.2122, 0.3395], ["P", "2i", 0.4445, 0.1494, 0.8469], ["O", "2i", 0.0804, 0.7103, 0.3949], ["O", "2i", 0.2528, 0.1493, 0.967], ["O", "2i", 0.2238, 0.2152, 0.3549], ["O", "2i", 0.2692, 0.6963, 0.0671], ["O", "2i", 0.3601, 0.8678, 0.7162], ["F", "2i", 0.4128, 0.3066, 0.7306]], "relaxed_in": "r²SCAN+rVV10", "starting_structure": "a measured one from the Crystallography Open Database"}, "values": {"mean_charges_e": {"Ca": 1.67, "H": 0.63, "P": 3.88, "O": -1.44, "F": -0.86}, "charges_of_unlike_sites_e": {"O1": -1.27, "O2": -1.57, "O3": -1.27, "O4": -1.57, "O5": -1.55}, "mean_basin_volumes_Å3": {"Ca": 11.6, "H": 1.8, "P": 2.8, "O": 16.4, "F": 15.0}}, "ground_state": {"method": "r²SCAN+rVV10", "program": "our DFT code", "energy_above_hull_meV_per_atom": 27, "magnetic_order": "none"}, "notes_on_the_results": {"notes": ["The remaining notes are on the crystal's structure and ground state.", "Its volume ends 5% smaller than in the measured structure from which it began. The calculation leaves out thermal and zero-point expansion."]}, "run_times": {"this_property": ["Our DFT code, r²SCAN+rVV10 single point with Bader charges (24 atoms, 168 k-points): 16 s on 16 vCPUs (AMD EPYC)."]}}